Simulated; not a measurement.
{"formula": "Rb4As3", "space_group": "Cmcm", "property": "relaxed structure and formation energy", "method": {"name": "r²SCAN+rVV10", "program": "dft", "known_error": "On compounds with a large volume per atom in our tests, it missed measured formation enthalpies by 0.06 eV per atom and volumes by 1.7% on average. Its competing phases and elements may have used any of our builds. Put on one zero, their energies agreed within 0.13 meV per atom in nine of ten, but about one magnetic run in fifty ended in another state."}, "notes": ["A learned potential took the relaxation's first steps, and DFT finished it. No distortion of lower symmetry was looked for, except any that an order of spins or orbitals brings, so the crystal may be unstable against one.", "The hull is built from a list of measured and predicted phases of these elements, in the same method. Most of those were relaxed by a learned potential and then loosely by DFT, which in a few left the potential's cell as it was.", "A label such as Rb1 counts that element's sites, in the structure's order.", "The formation energy is relative to bcc Rb and grey As.", "Our list of phases has no other structure of this formula, so none was compared.", "Its gap is called direct or indirect in the zone of the magnetic cell, which is twice as large as the crystal's primitive cell and folds its bands.", "r²SCAN+rVV10 can choose the wrong magnetic order, or give one to a crystal that really has none."], "caution": "Some of these results are doubtful; see the notes after them.", "values": {"formation_energy_eV_per_atom": -0.55, "energy_above_hull_meV_per_atom": 3, "cohesive_energy_eV_per_atom": 2.34, "band_gap_eV": 0.31, "gap_is_direct": true, "least_direct_gap_eV": 0.31, "density_g_per_cm3": 3.74, "volume_Å3_per_atom": 35.97, "magnetic_order": "antiferromagnetic", "kind_of_order_is_decided_in_this_method": true, "net_moment_μB_per_formula_unit": 0.0, "dimensions_of_bonding": 3, "is_polar": false, "nearest_neighbours_Å": {"As–As": 2.41, "Rb–As": 3.54}, "neighbours": {"Rb1": "4 As at 3.56 Å [RbAs₄ square, angles 82 to 98°]", "Rb2": "7 As (4 at 3.55, 2 at 3.57 and 1 at 3.60 Å)", "Rb3": "6 As at 3.54 to 3.72 Å", "As1": "2 As at 2.41 Å (117° apart) and 7 Rb (2 at 3.57, 1 at 3.60 and 4 at 3.62 Å)", "As2": "1 As at 2.41 Å and 8 Rb at 3.54 to 3.72 Å"}, "shortest_distances_of_other_pairs_Å": {"Rb–Rb": 3.91}, "lowest_mixture_of_other_formulas": [{"formula": "Rb5As4", "space_group": "C2/m", "share_of_atoms": 0.918, "formation_energy_eV_per_atom": -0.565, "structure_is_by_analogy": true}, {"formula": "Rb3As", "space_group": "P6_3/mmc", "share_of_atoms": 0.082, "formation_energy_eV_per_atom": -0.417, "structure_is_from": "the Materials Project"}], "energy_above_that_mixture_meV_per_atom": 3}, "structure": {"cell": {"a": 5.354, "b": 11.934, "c": 15.765}, "sites": [["Rb", "4a", 0, 0, 0], ["Rb", "4c", 0, 0.0241, 0.25], ["Rb", "8f", 0, 0.3096, 0.1096], ["As", "4c", 0, 0.7226, 0.25], ["As", "8f", 0, 0.3835, 0.6196]], "relaxed_in": "r²SCAN+rVV10", "before_relaxation": {"source": "a calculated one, made by putting other elements into a structure from the Materials Project or the Crystallography Open Database and relaxing it with the learned potential PET-OMat", "space_group": "Cmcm", "cell": {"a": 5.421, "b": 12.284, "c": 16.123}, "sites": [["Rb", "4a", 0, 0, 0], ["Rb", "4c", 0, 0.0199, 0.25], ["Rb", "8f", 0, 0.3042, 0.1099], ["As", "4c", 0, 0.7165, 0.25], ["As", "8f", 0, 0.389, 0.6203]]}}, "notes_on_the_results": {"notes": ["In r²SCAN+rVV10, a gap as narrow as this crystal's is often half the real one, or less."]}, "run_times": {"relaxation_and_ground_state": ["The learned potential PET-MAD, first guess at the structure, which DFT may not use (14 atoms): 18 s on 4 vCPUs (AMD EPYC).", "r²SCAN+rVV10 single point, 10 runs: from 18 s (14 atoms, 80 k-points, light settings) to 3.5 min (28 atoms, 40 k-points, spin-polarised, light settings) on 4 vCPUs, summing to 13 min.", "r²SCAN+rVV10 relaxation (14 atoms, 80 k-points, spin-polarised, 7 steps): 2.4 min on 4 vCPUs (Intel Xeon 6975P-C).", "r²SCAN+rVV10 relaxation, 3 runs: from 21 s (14 atoms, 240 k-points, spin-polarised, 2 steps) to 32 s (14 atoms, 240 k-points, 5 steps) on 16 vCPUs, summing to 79 s.", "r²SCAN+rVV10 single point with band energies, 2 runs (28 atoms, 40 k-points, spin-polarised): 4 s (bands at 20 k-points) and 5 s (bands at 80 k-points) on one H100 GPU.", "r²SCAN+rVV10 single point with band energies (28 atoms, 40 k-points, bands at 22 k-points, spin-polarised): 60 s on 16 vCPUs (Intel Xeon).", "Together these used 99 vCPU-minutes and 9 s of an H100."]}}